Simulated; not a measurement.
{"formula": "KOs2O6", "space_group": "Fd-3m", "property": "sound speeds, the Debye temperature, and rough estimates of the thermal conductivity", "method": {"name": "Christoffel's equation for sound, starting from the crystal as relaxed in revPBE", "program": "dft", "run_in": "revPBE", "by_quantity": ["Debye temperature, longitudinal speed of sound, transverse speed of sound: revPBE, from the elastic constants"], "in_general": "The elastic constants, from strained cells in the ground state's own method, give the speeds and the Debye temperature. Cahill's model gives the conductivity of a glass, and Slack's formula a rough one for the crystal, with no scattering calculated and the anharmonicity guessed from Poisson's ratio. In our test on 51 measured crystals, with r²SCAN's elastic constants, Slack's was typically off by a factor of 2.6, either way. The ground state's own program gives the stresses. Our own scripts fit the elastic constants to them, and apply the published formulas."}, "values": {"longitudinal_sound_speed_of_a_polycrystal_in_km/s": 6.03, "shear_sound_speed_of_a_polycrystal_in_km/s": 3.53, "Debye_mean_of_the_sound_speeds_in_km/s": 3.91, "highest_sound_speed_in_any_direction_in_km/s": 6.23, "lowest_sound_speed_in_any_direction_in_km/s": 3.17, "acoustic_impedance_of_a_polycrystal_in_MRayl": 38.4, "Debye_temperature_from_the_elastic_constants_in_K": 472, "least_lattice_thermal_conductivity_at_300_K_by_Cahill's_model_in_W/(m_K)": 1.04, "lattice_thermal_conductivity_at_300_K_by_Slack's_formula_in_W/(m_K)": null}, "structure": {"origin_choice": 2, "cell": {"a": 10.239}, "sites": [["K", "8a", 0.125, 0.125, 0.125], ["Os", "16d", 0.5, 0.5, 0.5], ["O", "48f", 0.435, 0.125, 0.125]], "relaxed_in": "revPBE", "starting_structure": "a measured one from the Crystallography Open Database"}, "notes_on_the_results": {"notes": ["Sound, from the elastic constants by the DFT code's revPBE: in a polycrystal 6.03 km/s lengthwise and 3.53 in shear, from a bulk modulus of 126 GPa, a shear modulus of 79.6 GPa and a density of 6.38 g/cm³. Its acoustic impedance is 38.4 MRayl.", "The three waves' speeds in km/s are 5.75, 3.79 and 3.79 along a. Over all directions they range from 3.17 to 6.23.", "Debye temperature: 472 K, from a mean speed of 3.91 km/s, which is over the single crystal's directions and weights the slowest waves most.", "Cahill's model gives 1.04 W/(m K) at 300 K for the conductivity that its lattice would have as a glass, which is roughly the least that it could have.", "In revPBE it is a metal, whose electrons carry and scatter heat, so Slack's estimate is left out."]}, "run_times": {"this_calculation": ["revPBE relaxation in a fixed cell for the elastic constants, 2 runs (18 atoms, 10×10×10 k-mesh): 84 s (5 steps) and 87 s (6 steps) on 16 vCPUs (AMD EPYC)."]}}